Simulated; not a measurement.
{"formula": "BeAlSiO4(OH)", "space_group": "P2_1/c", "property": "the electronic and static permittivities, Born charges and optical vibrations at Γ", "method": {"name": "the dielectric response, starting from the crystal as relaxed in revPBE+D3", "program": "our DFT code", "run_in": "revPBE+D3", "as_run": ["Our DFT code calculated the response to a field and the vibrations at Γ by perturbation theory in revPBE+D3, for the relaxed crystal."], "by_quantity": ["birefringence: revPBE+D3, of the electrons alone, at long wavelengths; in size", "refractive index: revPBE+D3, of the electrons alone, at long wavelengths"], "in_general": "Perturbation theory gives the electronic permittivity and, except in most magnets, the Born charges. Where it can't take the ground state's functional, another stands in. Harmonic vibrations give the ions' part. Against measurements, r²SCAN's electronic permittivity was typically 5% off (HSE06's 2%), at worst 31% high or 66% low, and the top frequency 3%. Across 120 crystals, r²SCAN's static permittivity was typically 4% off below 20, and 21% above. Our DFT code gives the electrons' response and force constants. A repeat uses VASP. Our own scripts take slopes where runs give only forces or Berry phases, impose symmetry and sum rules, find the modes, and apply Gonze and Lee's formulas."}, "notes": ["Our DFT code calculated the response to a field and the vibrations at Γ by perturbation theory in revPBE+D3, for the relaxed crystal."], "values": {"electronic_permittivity": 2.87, "static_permittivity": 6.8, "refractive_index": 1.695, "birefringence": 0.02, "lowest_optical_vibration_at_Γ_in_cm⁻¹": 87, "highest_vibration_at_Γ_without_the_longitudinal_shift_in_cm⁻¹": 3652, "highest_vibration_at_Γ_with_the_longitudinal_shift_in_cm⁻¹": 3652}, "structure": {"cell": {"a": 4.647, "b": 14.318, "c": 4.795, "beta": 100.21}, "sites": [["Be", "4e", 0.0446, 0.1991, 0.3271], ["Al", "4e", 0.4577, 0.5558, 0.2479], ["H", "4e", 0.5146, 0.206, 0.4833], ["Si", "4e", 0.0357, 0.6001, 0.6776], ["O", "4e", 0.0294, 0.7006, 0.8454], ["O", "4e", 0.1499, 0.6228, 0.3777], ["O", "4e", 0.2608, 0.5308, 0.8821], ["O", "4e", 0.2929, 0.0545, 0.8975], ["O", "4e", 0.3823, 0.1702, 0.3436]], "relaxed_in": "revPBE+D3", "starting_structure": "a measured one from the Crystallography Open Database"}, "notes_on_the_results": {"notes": ["Electronic permittivity ε∞, with the ions held: 2.85 along b, and from 2.85 to 2.91 in the plane of a and c, with a mean of 2.87. Well below the gap and above the vibrations, the mean gives a refractive index of 1.695, and the birefringence is 0.020.", "Born charges in e, as means over directions, with their range over an element's sites: Be +1.89, Al +3.06, H +0.49, Si +3.19, O −1.83 to −1.42.", "Static permittivity, with the ions free and the cell held: 6.76 along b, and from 6.19 to 7.50 in the plane of a and c, with a mean of 6.82. Of the 3.95 that the ions add to the mean, 0.64 comes from the vibration at 383 cm⁻¹ (kinetic energy 59% O and 33% Al) and 0.32 from that at 426 cm⁻¹ (76% O and 15% Al). The polar vibrations' mean frequency, weighted by what each adds and taken over inverse squares, is 490 cm⁻¹. That leaves out those under 298 cm⁻¹, which together add only 0.06.", "Optical vibrations at Γ, without the longitudinal shift, run from 87 to 3652 cm⁻¹, and number 105. The lowest one's kinetic energy is 55% O, 21% Al and 20% Si, and the highest one's 94% H. With the field that a long polar wave brings, the highest frequency in any direction is 3652 cm⁻¹."]}, "run_times": {"this_calculation": ["Our DFT code, revPBE+D3 DFPT Γ-point phonons, permittivity and Born charges with their ground state (36 atoms, 30 k-points, further k-points of its own for the field's response): 37 s on 16 vCPUs (AMD EPYC)."]}}